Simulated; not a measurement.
{"formula": "CoTh6Cl15", "space_group": "Im-3m", "property": "relaxed structure and formation energy", "method": {"name": "r²SCAN+rVV10", "program": "our DFT code"}, "notes": ["A learned potential took the relaxation's first steps, and DFT finished it. No distortion of lower symmetry was looked for, except any that an order of spins or orbitals brings, so the crystal may be unstable against one.", "The values with spin–orbit coupling rest on a further run, with no atom moved. All the others leave it out. In our tests on ThN and ThTe, the coupling raised the formation energy by 0.01 eV per atom in our DFT code, but by 0.06 and 0.03 in VASP.", "The hull is built from a list of measured and predicted phases of these elements, in the same method. Most of those were relaxed by a learned potential and then loosely by DFT, which in a few left the potential's cell as it was.", "In our tests the cohesive energies of 22 transition metals missed by 0.4 eV per atom on average, and a compound carries its elements' errors in proportion.", "In our tests the cohesive energies of Th to Cm missed by up to 1 eV per atom.", "A label such as Cl1 counts that element's sites, in the structure's order.", "Our list of phases has no other structure of this formula, so none was compared.", "Thorium has no stable isotope, so this crystal is radioactive.", "With spin–orbit coupling a gap in r²SCAN+rVV10 is usually too narrow, so it needn't be nearer the real one than the gap without."], "caution": "Some of these results are doubtful; see the notes after them.", "structure": {"cell": {"a": 11.107}, "sites": [["Co", "2a", 0, 0, 0], ["Th", "12e", 0.2461, 0, 0], ["Cl", "6b", 0, 0.5, 0.5], ["Cl", "24h", 0, 0.2512, 0.2512]], "relaxed_in": "r²SCAN+rVV10", "before_relaxation": {"source": "a calculated one from the Alexandria database", "space_group": "Im-3m", "cell": {"a": 11.324}, "sites": [["Co", "2a", 0, 0, 0], ["Th", "12e", 0.2439, 0, 0], ["Cl", "6b", 0, 0.5, 0.5], ["Cl", "24h", 0, 0.2461, 0.2461]]}}, "values": {"formation_energy_eV_per_atom": -2.231, "energy_above_hull_meV_per_atom": 0, "cohesive_energy_eV_per_atom": 5.08, "band_gap_eV": 0.94, "gap_is_direct": true, "least_direct_gap_eV": 0.94, "density_g_per_cm3": 4.81, "volume_Å3_per_atom": 31.14, "magnetic_order": "none", "formation_energy_with_spin_orbit_eV_per_atom": -2.228, "band_gap_with_spin_orbit_eV": 0.71, "least_direct_gap_with_spin_orbit_eV": 0.71, "dimensions_of_bonding": 3, "is_polar": false, "nearest_neighbours_Å": {"Co–Th": 2.73, "Th–Cl": 2.79}, "neighbours": {"Co": "6 Th at 2.73 Å [octahedron]", "Th": "1 Co at 2.73 Å and 5 Cl (4 at 2.79 and 1 at 2.82 Å)", "Cl1": "2 Th at 2.82 Å (180° apart)", "Cl2": "2 Th at 2.79 Å (88° apart)"}, "shortest_distances_of_other_pairs_Å": {"Th–Th": 3.86}, "lowest_mixture_of_other_formulas": [{"formula": "ThCl4", "space_group": "I4_1/a", "share_of_atoms": 0.795, "formation_energy_eV_per_atom": -2.589, "structure_is_from": "the Materials Project"}, {"formula": "CoTh2Cl2", "space_group": "C2/m", "share_of_atoms": 0.114, "formation_energy_eV_per_atom": -1.381, "structure_is_from": "Alexandria"}, {"formula": "Th3Co", "space_group": "Cmcm", "share_of_atoms": 0.091, "formation_energy_eV_per_atom": -0.119, "structure_is_by_analogy": true}], "energy_above_that_mixture_meV_per_atom": -4}, "notes_on_the_results": {"notes": ["Through its 5 Cl, Th shares corners with 5 Th (Th–Cl–Th 88 to 180°). That count leaves out Co.", "The formation energy is relative to ferromagnetic fcc Co (lower in r²SCAN+rVV10 than its usual form), fcc Th and Cl₂ molecules.", "The relaxed crystal is itself among the listed phases, one built by analogy with a form of CoTh₆Br₁₅.", "No lower state came from starting with parallel or opposed spins.", "The band gap is direct, at Γ.", "At its size, the gap in r²SCAN+rVV10 is typically 20 to 40% too narrow, by our tests, and can be under half the real one."], "on_the_method": {"known_error": "On compounds with a large volume per atom in our tests, it missed measured formation enthalpies by 0.06 eV per atom and volumes by 1.7% on average. Its competing phases and elements may have used any of our builds. Put on one zero, their energies agreed within 0.13 meV per atom in nine of ten, but about one magnetic run in fifty ended in another state."}}, "run_times": {"relaxation_and_ground_state": ["The learned potential PET-OMat, first guess at the structure, which DFT may not use (22 atoms): 9 s on 4 vCPUs (Intel Xeon).", "Our DFT code, r²SCAN+rVV10 single point, 6 runs (22 atoms): from 18 s (3×3×3 k-mesh, spin-polarised, light settings) to 39 s (3×3×3 k-mesh, spin-polarised) on 4 vCPUs (Intel Xeon), summing to 2.5 min.", "Our DFT code, r²SCAN+rVV10 single point, 3 runs (spin-polarised, light settings): from 11 s (22 atoms, 32 k-points) to 46 s (44 atoms, 16 k-points) on 16 vCPUs (Intel Xeon), summing to 90 s.", "Our DFT code, r²SCAN+rVV10 relaxation (22 atoms, 3×3×3 k-mesh, 6 steps): 11 s on 16 vCPUs (Intel Xeon).", "Our DFT code, r²SCAN+rVV10 single point with band energies (22 atoms, 32 k-points, bands at 19 k-points): 12 s on 16 vCPUs (Intel Xeon).", "Our DFT code, r²SCAN+rVV10 single point with band energies (22 atoms, 32 k-points, bands at 2 k-points): 27 s on 4 vCPUs (Intel Xeon).", "Our DFT code, r²SCAN+rVV10+SOC single point with band energies, 2 runs (22 atoms, 3×3×3 k-mesh): 13 s (bands at 8 k-points) and 42 s (with a search for the band edges over many further k-points) on 16 vCPUs.", "Together these used 57 vCPU-minutes."]}}